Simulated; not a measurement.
{"formula": "La3Pd7B2", "space_group": "R-3m", "property": "relaxed structure and formation energy", "method": {"name": "r²SCAN", "program": "dft", "known_error": "On alloys and other crystals with few anions or none in our tests, it missed measured formation enthalpies by 0.05 eV per atom and volumes by 1.5% on average. Its competing phases and elements may have used any of our builds. Put on one zero, their energies agreed within 0.13 meV per atom in nine of ten, but about one magnetic run in fifty ended in another state."}, "notes": ["A learned potential took the relaxation's first steps, and DFT finished it. No distortion of lower symmetry was looked for, except any that an order of spins or orbitals brings, so the crystal may be unstable against one.", "The hull is built from a list of measured and predicted phases of these elements, in the same method. Most of those were relaxed by a learned potential and then loosely by DFT, which in a few left the potential's cell as it was.", "In our tests the cohesive energies of 22 transition metals missed by 0.4 eV per atom on average, and a compound carries its elements' errors in proportion.", "The states at the Fermi level are averaged over about 0.1 eV.", "A label such as La1 counts that element's sites, in the structure's order.", "Our list of phases has no other structure of this formula, so none was compared."], "values": {"formation_energy_eV_per_atom": -0.672, "energy_above_hull_meV_per_atom": 121, "cohesive_energy_eV_per_atom": 5.08, "band_gap_eV": 0.0, "states_at_fermi_level_per_eV_per_atom": 0.57, "unenhanced_sommerfeld_coefficient_mJ_per_K2_per_mol_of_atoms": 1.35, "density_g_per_cm3": 9.44, "volume_Å3_per_atom": 17.35, "magnetic_order": "none", "dimensions_of_bonding": 3, "is_polar": false, "nearest_neighbours_Å": {"Pd–B": 2.17, "Pd–Pd": 2.79, "La–Pd": 3.17}, "neighbours": {"La1": "12 Pd at 3.17 Å, 6 B at 3.22 Å and 2 La at 3.35 Å", "La2": "12 Pd (3 at 3.26, 3 at 3.30 and 6 at 3.35 Å) and 4 La (1 at 3.35 and 3 at 3.38 Å)", "Pd1": "6 Pd at 2.86 Å and 6 La at 3.26 Å [icosahedron]", "Pd2": "2 B at 2.17 and 2.23 Å (94° apart), 6 Pd (4 at 2.79, 1 at 2.86 and 1 at 3.00 Å) and 5 La (2 at 3.17, 1 at 3.30 and 2 at 3.35 Å)", "B": "6 Pd (3 at 2.17 and 3 at 2.23 Å) and 3 La at 3.22 Å"}, "lowest_mixture_of_other_formulas": [{"formula": "LaPd3", "space_group": "Pm-3m", "share_of_atoms": 0.639, "formation_energy_eV_per_atom": -0.82, "structure_is_from": "the Materials Project"}, {"formula": "LaB6", "space_group": "Pm-3m", "share_of_atoms": 0.194, "formation_energy_eV_per_atom": -0.628, "structure_is_from": "the Materials Project"}, {"formula": "La3Pd5", "space_group": "Fdd2", "share_of_atoms": 0.167, "formation_energy_eV_per_atom": -0.879, "structure_is_by_analogy": true}], "energy_above_that_mixture_meV_per_atom": 121}, "structure": {"cell": {"a": 5.578, "c": 23.182}, "sites": [["La", "3a", 0, 0, 0], ["La", "6c", 0, 0, 0.1444], ["Pd", "3b", 0, 0, 0.5], ["Pd", "18h", 0.1665, 0.8335, 0.398], ["B", "6c", 0, 0, 0.3315]], "relaxed_in": "r²SCAN", "before_relaxation": {"source": "a guess, made by putting other elements into a structure that a learned potential had relaxed, and scaling its cell", "space_group": "R-3m", "cell": {"a": 5.671, "c": 23.499}, "sites": [["La", "3a", 0, 0, 0], ["La", "6c", 0, 0, 0.1443], ["Pd", "3b", 0, 0, 0.5], ["Pd", "18h", 0.1659, 0.8341, 0.3973], ["B", "6c", 0, 0, 0.3322]]}}, "notes_on_the_results": {"notes": ["The formation energy is relative to double hcp La, fcc Pd (ferromagnetic in r²SCAN, unlike the real metal; the moments lower that metal by about 10 meV per Pd atom) and α-rhombohedral B.", "No lower state came from starting with parallel or opposed spins."]}, "run_times": {"relaxation_and_ground_state": ["The learned potential PET-MAD, first guess at the structure, which DFT may not use (12 atoms): 10 s on 4 vCPUs (AMD EPYC).", "r²SCAN single point, 9 runs (12 atoms): from 10 s (200 k-points, light settings) to 29 s (500 k-points) on 4 vCPUs (Intel Xeon), summing to 3.0 min.", "r²SCAN single point, 3 runs (24 atoms, spin-polarised, light settings): from 14 s (98 k-points) to 21 s (100 k-points) on 16 vCPUs (AMD EPYC), summing to 49 s.", "r²SCAN relaxation (12 atoms, 196 k-points, 5 steps): 10 s on 16 vCPUs (AMD EPYC).", "r²SCAN single point with band energies (12 atoms, 196 k-points, bands at 150 k-points): 11 s on 16 vCPUs (AMD EPYC).", "Together these used 31 vCPU-minutes."]}}